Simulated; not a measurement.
{"formula": "EuGdAlO4", "space_group": "I4mm", "property": "magnetic ground state among collinear orders", "method": {"name": "r²SCAN", "program": "dft", "known_error": "On compounds whose moments are Eu's in our tests, it told rightly whether a magnet has a net moment or is an antiferromagnet in 40 of 65, gave a net moment to 25 of the 51 antiferromagnets, and gave moments to all 6 that have no magnetic order. Its competing phases and elements may have used any of our builds. Put on one zero, their energies agreed within 0.13 meV per atom in nine of ten, but about one magnetic run in fifty ended in another state."}, "notes": ["The moments are spins alone, and a site's is that within a sphere whose radius is about 0.4 of its atom's shortest bond.", "The polarisation is averaged over about 0.1 eV, and is negative since it favours the spin of the negative moments.", "r²SCAN can make the volume of a compound of divalent Eu 5% too small.", "r²SCAN can choose the wrong magnetic order in a metal."], "caution": "Some of these results are doubtful; see the notes after them.", "values": {"magnetic_order": "ferrimagnetic", "kind_of_order_is_decided_in_this_method": false, "net_moment_μB_per_formula_unit": 0.01, "magnetisation_T": 0.002, "site_moments_μB": {"Eu": -6.58, "Gd": 6.81}, "list_of_orders": [{"order": "the ground state's order (spins opposed in all of the Eu–Gd pairs at 3.49 Å, all at 3.69 Å, all at 5.08 Å, none of the Eu–Eu pairs at 5.24 Å and none of the Gd–Gd pairs at 5.24 Å)", "energy_meV_per_magnetic_atom": -17.7}, {"order": "spins opposed in none of the Eu–Gd pairs at 3.49 Å, all at 3.69 Å, none at 5.08 Å, none of the Eu–Eu pairs at 5.24 Å and none of the Gd–Gd pairs at 5.24 Å", "energy_meV_per_magnetic_atom": -15.5}, {"order": "spins opposed in all of the Eu–Gd pairs at 3.49 Å, half at 3.69 Å, none at 5.08 Å, none of the Eu–Eu pairs at 5.24 Å and none of the Gd–Gd pairs at 5.24 Å", "energy_meV_per_magnetic_atom": -14.3}, {"order": "parallel spins", "energy_meV_per_magnetic_atom": 0}]}, "structure": {"cell": {"a": 3.702, "c": 12.161}, "sites": [["Eu", "2a", 0, 0, 0], ["Gd", "2a", 0, 0, 0.2866], ["Al", "2a", 0, 0, 0.6431], ["O", "2a", 0, 0, 0.4775], ["O", "2a", 0, 0, 0.8062], ["O", "4b", 0, 0.5, 0.1508]], "relaxed_in": "r²SCAN", "starting_structure": "a calculated one, made by putting other elements into a structure from the Materials Project or the Crystallography Open Database and relaxing it with the learned potential PET-OMat"}, "ground_state": {"method": "r²SCAN", "program": "dft", "energy_above_hull_meV_per_atom": 6}, "notes_on_the_results": {"notes": ["Another order lies about as low in the rougher runs, and the net moment is small, so the kind of order isn't decided.", "By their coarse meshes of k-points, the list's energies can be several meV off.", "Spins are opposed in all of the Eu–Gd pairs at 3.49 Å and in all at 3.69 Å. The pairs that O bridges at over 140° are Eu–O–Gd at 5.08 Å (177°), all opposed; Eu–O–Eu at 5.24 Å (168°), all parallel; and Gd–O–Gd at 5.24 Å (170°), all parallel.", "This is the lowest state found from 13 collinear starts. The list's distances and energies, per Eu or Gd atom, are from rougher runs with fewer k-points, on the structure relaxed from parallel spins. With the full k-points, and relaxed only where that promised a gain, this state lies 17.8 meV per Eu or Gd atom below parallel spins. Relaxing this order promised next to no gain, so its structure is the one to which the parallel start relaxed. The list leaves out further states, from −14.1 up.", "The spin of the negative moments has a gap of 0.15 eV, with the Fermi level within 0.05 eV of its upper edge. r²SCAN puts europium's filled 4f states too high, which often closes a gap, and then makes its magnetic order and spin polarisation unreliable. In that functional the crystal's electrons nearly fill whole bands, so the real one may well be a semiconductor."]}}